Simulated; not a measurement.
{"formula": "RbLi3Zn4F12", "space_group": "Im-3", "property": "effective masses", "method": {"name": "r²SCAN without spin–orbit coupling or phonons, as the bare bands' conductivity masses, averaged over each edge's carriers at 300 K", "program": "The DFT code and BoltzTraP2 26.3.1", "known_error": "In our tests against HSE06 with spin–orbit coupling, r²SCAN's mean masses were 8% off for the electrons of 12 semiconductors and 13% off for the holes of nine, which were mostly too light."}, "notes": ["The distance to the next band is the least at one k-point, among the states within 0.1 eV of the edge.", "The remaining notes are on the crystal's structure and ground state.", "The gap of a halide in r²SCAN is typically 25 to 35% too narrow, by our tests."], "structure": {"cell": {"a": 7.642}, "sites": [["Rb", "2a", 0, 0, 0], ["Li", "6b", 0, 0.5, 0.5], ["Zn", "8c", 0.25, 0.25, 0.25], ["F", "24g", 0, 0.1822, 0.3152]], "relaxed_in": "r²SCAN", "starting_structure": "a calculated one from the Alexandria database"}, "values": {"electron_mass_mₑ": 0.54, "electron_density_of_states_mass_mₑ": 0.53, "effective_density_of_conduction_states_at_300_K_per_cm3": 9.7e+18, "conduction_bottom_at": "Γ", "distance_to_the_next_conduction_band_eV": 3.88, "hole_mass_mₑ": 2.2, "hole_density_of_states_mass_mₑ": 7.0, "effective_density_of_valence_states_at_300_K_per_cm3": 4.6e+20, "valence_top_at": "H", "distance_to_the_next_valence_band_eV": 0.0}, "ground_state": {"method": "r²SCAN", "program": "dft", "energy_above_hull_meV_per_atom": 44, "magnetic_order": "none"}, "notes_on_the_results": {"notes": ["Two bands meet at the valence top, to within 5 meV."]}, "run_times": {"this_property": ["r²SCAN single point with band energies, 2 runs (20 atoms, 4×4×4 k-mesh): 20 s (bands at 11 k-points) and 24 s (bands at 23 k-points) on 4 vCPUs (Intel Xeon).", "r²SCAN single point with band energies, 4 runs (20 atoms, 4×4×4 k-mesh): from 18 s (bands at 126 k-points) to 34 s (bands at 320 k-points) on 16 vCPUs (Intel Xeon), summing to 94 s.", "BoltzTraP2, band interpolation and Boltzmann transport (20 atoms, 4 bands, 378 irreducible k-points): 8 s on 4 vCPUs (AMD EPYC).", "Together these used 29 vCPU-minutes."]}}